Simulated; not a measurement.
{"formula": "Cd2Re2O7", "space_group": "Fd-3m", "property": "relaxed structure and ground state", "method": {"name": "r²SCAN0", "program": "dft", "in_general": "The crystal is relaxed with density functional theory in a plane-wave PAW code, using r²SCAN0, a hybrid of r²SCAN with a quarter of exact exchange, with spin. DFT starts from a learned potential's guess (PET-MAD or PET-OMat) where that lies near the starting structure, and from the starting structure too where the guess goes far. A few collinear magnetic orders are tried wherever a moment survives, and the relaxation keeps the starting symmetry unless such an order lowers it. All this is at 0 K, for perfectly ordered crystals, without zero-point energy, spin–orbit coupling, a Hubbard U or long-range dispersion forces. Here r²SCAN relaxes each crystal first and searches its magnetic orders. r²SCAN0 then relaxes it again on a coarser k-mesh, and its energy is corrected to the usual mesh by the change that r²SCAN shows between the two. In HSE06, where we tested it, that leaves an error of about 2 meV per atom in an insulator, and up to 20 in a metal. Where both functionals give a crystal no moments and a gap of over 0.15 eV, and r²SCAN shows that the coarser mesh displaces its structure, that is corrected in the same way."}, "notes": ["r²SCAN0 began from r²SCAN's result, and ran on a coarser k-mesh. Its energy is corrected to the usual mesh by the change that r²SCAN shows between the two, which in a metal leaves it uncertain by 5 to 20 meV per atom."], "caution": "Some of these results are doubtful; see the notes after them.", "structure": {"origin_choice": 2, "cell": {"a": 10.157}, "sites": [["Cd", "16c", 0, 0, 0], ["Re", "16d", 0.5, 0.5, 0.5], ["O", "8a", 0.125, 0.125, 0.125], ["O", "48f", 0.4304, 0.125, 0.125]], "relaxed_in": "r²SCAN0", "starting_structure": "a measured one from the Crystallography Open Database", "before_relaxation": {"space_group": "Fd-3m", "origin_choice": 2, "cell": {"a": 10.219}, "sites": [["Cd", "16c", 0, 0, 0], ["Re", "16d", 0.5, 0.5, 0.5], ["O", "8a", 0.125, 0.125, 0.125], ["O", "48f", 0.4411, 0.125, 0.125]]}}, "values": {"volume_Å3_per_atom": 11.91, "density_g_per_cm3": 8.99, "formation_energy_eV_per_atom": -1.509, "band_gap_eV": 0.0, "magnetic_order": "ferromagnetic", "net_spin_moment_μB_per_formula_unit": 4.0, "largest_atomic_spin_moment_μB": 0.99}, "measured": ["Measured at an unlisted temperature: a = 10.219 Å (Donohue et al., Inorganic Chemistry 4, 1152, 1965; COD 4344503). The relaxed volume is 1.8% smaller. In the measured cell, the relaxed fractional coordinates put every atom within 0.11 Å of its measured place."], "notes_on_the_results": {"notes": ["Relaxed Cd₂Re₂O₇: space group Fd-3m, 22 atoms in the primitive cell, 11.91 Å³ per atom, 8.99 g/cm³", "Neighbours: Cd has 8 O (2 at 2.20 and 6 at 2.57 Å, the nearest two 180° apart). Re has 6 O at 1.93 Å [ReO₆ octahedron]. O1 has 4 Cd at 2.20 Å. O2 has 2 Re at 1.93 Å (137° apart) and 2 Cd at 2.57 Å. The shortest Cd–Cd distance is 3.59 Å, Cd–Re 3.59 Å and Re–Re 3.59 Å.", "Formation energy: −1.509 eV per atom, from hcp Cd (space group P6_3/mmc), hcp Re (space group P6_3/mmc) and O₂ molecules.", "Magnetism: undecided, since r²SCAN0 can't rank its best parallel and opposed orders. The results here are for the one that is ferromagnetic, with a net moment of 4.00 μB per formula unit (μ₀M = 0.356 T). The moments within atomic spheres, whose radii are about 0.4 of each atom's shortest bond and so grow with it, are Re 0.99, O2 0.06 μB. r²SCAN searched the magnetic orders from five collinear starts, and its best with opposed spins was then relaxed in r²SCAN0 too. In r²SCAN0 that lies 34 meV per Re above parallel spins, give or take 110 on these k-meshes, which is too little to rank them. Only one of the two has a gap, so they may differ in the state of their orbitals and not just in the coupling of their spins. In r²SCAN itself, the best order with opposed spins lies 1.2 meV per Re above parallel spins.", "r²SCAN had relaxed the crystal to 12.17 Å³ per atom.", "Band gap (r²SCAN0): none, so it is a metal. The run keeps the crystal's symmetry, so it would miss a gap that needs orbitals or charges to order."]}, "run_times": {"this_calculation": ["r²SCAN single point, 6 runs: from 4 s (22 atoms, 4×4×4 k-mesh, light settings) to 25 s (44 atoms, 16 k-points, spin-polarised) on 4 vCPUs (AMD EPYC), summing to 76 s.", "r²SCAN single point, 7 runs (spin-polarised): from 7 s (22 atoms, 7×7×7 k-mesh) to 49 s (44 atoms, 245 k-points) on 16 vCPUs, summing to 3.1 min.", "r²SCAN relaxation, 2 runs (spin-polarised): 11 s (22 atoms, 5×5×5 k-mesh, 4 steps) and 65 s (44 atoms, 72 k-points, 10 steps) on 16 vCPUs.", "r²SCAN+U single point, 9 runs (22 atoms, spin-polarised): from 5 s (3×3×3 k-mesh, light settings) to 17 s (4×4×4 k-mesh) on 4 vCPUs (AMD EPYC), summing to 87 s.", "r²SCAN+U single point, 3 runs (spin-polarised): from 19 s (22 atoms, 7×7×7 k-mesh) to 1.8 min (44 atoms, 245 k-points) on 16 vCPUs, summing to 2.9 min.", "r²SCAN+U search for the lowest filling of the orbitals, 2 runs (22 atoms, 2×2×2 k-mesh, spin-polarised, light settings): 6 to 82 s each on 4 vCPUs (AMD EPYC).", "r²SCAN+U single point, 2 runs (22 atoms, 4×4×4 k-mesh, light settings): 7 s and 47 s (spin-polarised) on 4 vCPUs (AMD EPYC).", "r²SCAN+U single point (44 atoms, 32 k-points, spin-polarised, light settings): 41 s on 16 vCPUs (Intel Xeon).", "r²SCAN0 single point, 2 runs (22 atoms, 32 k-points, spin-polarised): 3.0 to 3.2 min each on 16 vCPUs (Intel Xeon).", "r²SCAN0 single point (44 atoms, 16 k-points, spin-polarised): 11 min on 32 vCPUs (AMD EPYC).", "PBEsol+U single point, 10 runs (spin-polarised): from 4 s (22 atoms, 2×2×2 k-mesh) to 11 s (44 atoms, 4 k-points) on 4 vCPUs (AMD EPYC), summing to 79 s.", "PBEsol+U search for the lowest filling of the orbitals, 2 runs (spin-polarised, light settings): 53 s (22 atoms, 2×2×2 k-mesh) and 5.7 min (44 atoms, 4 k-points) on 4 vCPUs (AMD EPYC).", "r²SCAN0 single point (44 atoms, 16 k-points, spin-polarised): 2.3 min on 32 vCPUs (Intel Xeon).", "r²SCAN0 relaxation (22 atoms, 32 k-points, spin-polarised, 4 steps): 6.8 min on 16 vCPUs (Intel Xeon).", "r²SCAN0 relaxation (44 atoms, 16 k-points, spin-polarised, 8 steps): 7.5 min on 32 vCPUs (AMD EPYC).", "Together these used 18 vCPU-hours."]}}